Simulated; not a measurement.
{"material": "amorphous Ge₃₆As₂₇P₇Te₃₀", "nominal_atomic_percent": {"As": 27.0, "Ge": 36.0, "P": 7.0, "Te": 30.0}, "how_its_cells_were_made": "A learned potential (a NEP) cooled 6 melts of about 100 atoms (starting temperature 1200 K) at 0.7 K/ps, under 0.3 GPa, and another, PET-MAD, annealed them. VASP, in r²SCAN+rVV10 without spin, then relaxed each glass's atoms and volume at 0 K. The melts were cooled under a load, which was chosen to bring six trial glasses near their measured densities. So fast a quench leaves more disorder than a real glass has, and the composition may really crystallise or unmix.", "cell": "Number 5 of 6. One cell's values scatter about the glass's.", "atoms_in_the_cell": {"As": 27, "Ge": 36, "P": 7, "Te": 30}, "structure": {"method": "A learned potential's quench, last relaxed in r²SCAN+rVV10 by our DFT code.", "cubic_cell_side_angstrom": 14.046, "positions_angstrom": {"As": [[3.52, 0.54, 7.91], [4.43, 9.39, 1.37], [8.13, 3.58, 8.79], [11.59, 8.85, 6.59], [10.0, 11.3, 0.55], [8.41, 5.64, 0.27], [4.15, 12.81, 4.22], [5.27, 5.6, 10.93], [11.89, 10.79, 2.1], [10.36, 13.04, 12.33], [8.53, 3.09, 11.29], [5.0, 1.67, 13.09], [11.35, 7.97, 12.7], [2.58, 2.04, 12.8], [8.33, 6.73, 5.01], [4.11, 1.18, 3.58], [12.71, 12.07, 12.39], [8.81, 3.47, 1.75], [11.97, 5.64, 9.8], [12.23, 4.83, 1.2], [9.51, 11.08, 4.67], [5.09, 13.91, 0.75], [10.75, 4.22, 11.45], [4.18, 3.52, 10.14], [6.85, 12.57, 13.72], [0.56, 0.2, 9.79], [1.8, 2.97, 0.89]], "Ge": [[8.5, 0.62, 6.69], [5.14, 10.82, 13.51], [8.55, 7.95, 1.34], [6.19, 4.56, 4.42], [6.8, 5.63, 8.96], [3.24, 4.84, 8.24], [13.3, 11.52, 5.57], [6.72, 9.37, 2.29], [2.69, 13.09, 6.15], [11.02, 7.96, 10.19], [1.21, 6.28, 8.8], [12.44, 13.59, 8.57], [4.87, 7.46, 13.74], [8.46, 13.08, 8.81], [12.19, 11.46, 9.83], [7.85, 11.63, 1.72], [13.18, 12.55, 0.88], [0.85, 1.39, 2.95], [3.29, 5.06, 0.58], [2.77, 7.8, 12.21], [8.29, 13.82, 2.94], [6.93, 4.63, 12.55], [9.3, 9.24, 13.37], [1.86, 13.77, 13.28], [10.77, 0.46, 3.68], [4.82, 2.7, 5.39], [13.68, 7.77, 13.54], [13.86, 3.76, 13.66], [6.01, 11.64, 5.45], [6.06, 2.33, 8.98], [1.71, 5.04, 4.7], [4.46, 12.56, 9.16], [12.5, 2.26, 12.02], [10.72, 5.7, 13.41], [9.82, 7.14, 6.99], [2.73, 9.26, 5.46]], "P": [[6.17, 1.03, 2.47], [8.02, 12.89, 5.09], [11.49, 12.16, 3.94], [13.93, 14.01, 12.03], [6.49, 3.2, 2.12], [5.57, 1.18, 7.01], [5.42, 3.66, 0.2]], "Te": [[13.64, 3.75, 3.91], [10.55, 0.66, 10.09], [0.93, 7.16, 6.18], [6.31, 10.98, 8.01], [1.15, 9.77, 13.0], [2.21, 10.97, 7.57], [13.14, 9.17, 8.84], [13.61, 6.94, 1.92], [9.01, 1.62, 14.0], [8.44, 2.78, 4.97], [12.48, 0.99, 1.62], [8.32, 7.71, 9.12], [10.18, 7.31, 3.27], [3.03, 8.12, 9.6], [6.56, 0.15, 10.4], [1.67, 12.6, 1.64], [6.03, 9.07, 11.8], [6.7, 9.01, 4.93], [11.23, 0.84, 6.39], [2.37, 3.1, 6.4], [3.44, 12.11, 11.87], [0.35, 14.05, 5.54], [9.66, 11.0, 10.7], [0.76, 5.82, 12.07], [5.18, 6.1, 6.92], [0.0, 2.78, 9.82], [11.17, 4.97, 7.43], [10.08, 10.88, 7.22], [3.73, 5.88, 3.16], [0.85, 10.26, 3.76]]}}, "density": {"method": "The volume that VASP's r²SCAN+rVV10 gave after the learned potential's quench.", "known_error": "It was about 4% under the measured density in 32 chalcogenide glasses and films.", "g_per_cm3": 5.2}, "thermal_conductivity": {"method": "Calculated by the harmonic theory of Allen and Feldman, in r²SCAN+rVV10 without spin, by our plane-wave PAW DFT code. That relaxed the cell's atoms again at its volume, to 0.003 eV/Å, and found its force constants by perturbation theory, at 300 eV and Γ. They were interpolated to 4×4×4 wavevectors. The long-ranged forces of the Born charges are left out in this cell, where the filled and empty levels at that k-point, which may be a defect's, lie within 0.5 eV, and the levels there are smeared by 0.05 eV. A mode's diffusivity sums its couplings to the others by the heat flux, and we gave that sum's delta function a Gaussian's standard deviation of 0.41 meV, which is four spacings of the lower half of the modes. The modes have Bose–Einstein statistics, and the structure is frozen at every temperature. Anharmonicity, the long free paths of sound waves, any electrons' heat and a film's interfaces are left out.", "known_error": "It usually reads low, and it failed its check on changes. For about 35 chalcogenide glasses and films at room temperature, it gave a median of about 0.75 of the measured value, and 0.6 to 1.15 for eight in ten. Most bulk selenides read about 0.7, as did Ge₂Sb₂Te₅, the best-measured film, while one laboratory's films and two Te-rich glasses mostly read high. It followed the changes among bulk Ge–Ga–Se glasses, but among like tellurides it did worse than assuming none. Other temperatures are unchecked, and many such glasses soften or crystallise below 600 K.", "at_300_k_w_per_m_k": 0.171, "along_x_y_and_z_at_300_k_w_per_m_k": [0.173, 0.167, 0.174], "by_temperature_w_per_m_k": {"100 K": 0.155, "150 K": 0.165, "200 K": 0.168, "250 K": 0.17, "300 K": 0.171, "400 K": 0.172, "500 K": 0.173, "600 K": 0.173}}, "run_times": ["r²SCAN+rVV10 relaxation, perturbation theory and Allen–Feldman sums in our DFT code (100 atoms): 918 s on 16 vCPUs (AMD EPYC)."]}